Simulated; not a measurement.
{"formula": "Ca2SnS4", "space_group": "Pnma", "property": "Seebeck coefficient against doping and temperature", "of": {"carriers": "electrons"}, "method": {"name": "Boltzmann equation at a constant relaxation time, on r²SCAN's bands with spin–orbit coupling and without rVV10", "program": "The DFT code and BoltzTraP2 26.3.1", "known_error": "In our only tests with gaps over 1 eV in r²SCAN, on three oxides and TiCoSb, whose gaps reach 2.2 eV, it fell short of all 14 measured coefficients, typically by a third. Our checks add no k-points between the lines that a note describes, so a value can occasionally be off by several times what they show, above all where many bands cross near an edge, as in a supercell."}, "notes": ["Each mass is that of one parabolic band with as many electrons and the same conductivity or Seebeck coefficient.", "The values without an axis are for grains of all orientations side by side.", "While one sign of carrier conducts, the coefficient depends on how the relaxation time changes with energy, and not on its length. The second set of values has scattering in proportion to the density of states, which in doped crystals missed measurements by more, nearly always falling short, and sometimes had the wrong sign.", "The highest power factor is sought among the dopings of 10¹⁷ to 10²¹ per cm³ that give the coefficient the carriers' own sign, and leave the Fermi level within 0.5 eV of the gap.", "Doping only moves the Fermi level in the static crystal's bands, which is crude at 10²¹ per cm³. Phonon drag and polarons are left out, and whether the crystal can be so doped or so heated isn't calculated.", "The remaining notes are on the crystal's structure and ground state.", "The gap in r²SCAN+rVV10 is typically 20 to 30% too narrow, by our tests."], "structure": {"cell": {"a": 13.862, "b": 8.155, "c": 6.542}, "sites": [["Ca", "4a", 0, 0, 0], ["Ca", "4c", 0.2284, 0.25, 0.4908], ["Sn", "4c", 0.4071, 0.25, 0.915], ["S", "4c", 0.0653, 0.25, 0.7393], ["S", "4c", 0.407, 0.25, 0.2766], ["S", "8d", 0.1695, 0.5212, 0.2485]], "relaxed_in": "r²SCAN+rVV10", "starting_structure": "a calculated one from the Materials Project"}, "values": {"net_doping_per_cm3": [1e+18, 1e+19, 1e+20, 1e+21], "seebeck_coefficient_microvolt_per_K": {"300 K": [-597, -398, -202, -48], "600 K": [-664, -466, -269, -86], "900 K": [-702, -503, -306, -114]}, "seebeck_coefficient_with_scattering_by_density_of_states_microvolt_per_K": {"300 K": [-574, -376, -178, -14], "600 K": [-631, -433, -235, -60], "900 K": [-671, -473, -275, -90]}, "seebeck_coefficient_by_axis_microvolt_per_K": {"a": {"300 K": [-610, -412, -212, -21], "600 K": [-657, -459, -259, -57], "900 K": [-694, -496, -298, -112]}, "b": {"300 K": [-600, -402, -207, -67], "600 K": [-680, -482, -285, -105], "900 K": [-717, -519, -321, -126]}, "c": {"300 K": [-591, -393, -194, -13], "600 K": [-640, -442, -242, -42], "900 K": [-672, -473, -275, -79]}}, "conductivity_over_relaxation_time_1e18_per_ohm_m_s": {"300 K": [0.025, 0.25, 2.4, 18], "600 K": [0.021, 0.21, 2.0, 15], "900 K": [0.017, 0.17, 1.7, 13]}, "conductivity_over_relaxation_time_by_axis_1e18_per_ohm_m_s": {"a": {"300 K": [0.0033, 0.033, 0.34, 2.5], "600 K": [0.0028, 0.028, 0.27, 1.8], "900 K": [0.0022, 0.022, 0.21, 1.6]}, "b": {"300 K": [0.041, 0.41, 4.0, 34], "600 K": [0.036, 0.36, 3.6, 32], "900 K": [0.032, 0.32, 3.2, 28]}, "c": {"300 K": [0.03, 0.3, 3.0, 16], "600 K": [0.022, 0.22, 2.1, 12], "900 K": [0.016, 0.16, 1.5, 10]}}, "fermi_level_above_the_conduction_band_bottom_eV": {"300 K": [-0.12, -0.06, 0.0, 0.14], "600 K": [-0.29, -0.17, -0.05, 0.12], "900 K": [-0.49, -0.31, -0.12, 0.1]}, "conductivity_mass_in_electron_masses": {"300 K": [1.1, 1.1, 1.2, 1.6], "600 K": [1.4, 1.4, 1.4, 1.8], "900 K": [1.7, 1.7, 1.7, 2.1]}, "seebeck_mass_in_electron_masses": {"300 K": [2.2, 2.2, 2.1, 1.6], "600 K": [1.9, 1.9, 1.8, 1.5], "900 K": [1.7, 1.7, 1.6, 1.4]}, "highest_power_factor_over_relaxation_time_1e10_W_per_m_K2_s": {"300 K": 10, "600 K": 18, "900 K": 22}, "doping_at_that_power_factor_per_cm3": {"300 K": 2e+20, "600 K": 3e+20, "900 K": 4e+20}, "seebeck_coefficient_at_that_power_factor_microvolt_per_K": {"300 K": -168, "600 K": -176, "900 K": -186}, "gap_of_these_bands_eV": 2.79}, "ground_state": {"method": "r²SCAN+rVV10", "program": "dft", "energy_above_hull_meV_per_atom": 22, "magnetic_order": "none"}, "notes_on_the_results": {"notes": ["The bands have a gap of 2.79 eV, against a gap of 2.81 eV without spin–orbit coupling.", "The sums count the calculated bands' states within 1.2 eV of the band edges, with BoltzTraP2's limit on the Fermi function's argument (fd._FD_XMAX) set to 60. For the second set, our script finds the mean squared velocity at each energy in bins of 0.005 meV, on up to eight randomly shifted k-meshes.", "BoltzTraP2 interpolated the bands from 378 k-points that symmetry leaves distinct, and misses further points near the edges by about 2 meV. The crystal's lattice planes lie up to 13.9 Å apart, so each k-point near a band edge was put on a line of 16 across the zone, at right angles to those planes. As a check, the sums were repeated with lines of half as many, and with a Fourier series that is smoother from one line to the next, each time with other random shifts. That changes the given tables of Seebeck coefficients and conductivities by 3% or less, with a coefficient's size taken as at least 86 μV/K and at most 500."]}, "run_times": {"this_property": ["r²SCAN single point (28 atoms, 18 k-points): 49 s on 4 vCPUs (Intel Xeon).", "r²SCAN single point (28 atoms, 60 k-points): 13 s on 16 vCPUs (AMD EPYC).", "r²SCAN single point with band energies, 4 runs (28 atoms, 18 k-points): from 9 s (bands at 18 k-points) to 30 s (bands at 80 k-points) on 16 vCPUs (AMD EPYC), summing to 69 s.", "r²SCAN+SOC single point with band energies, 3 runs (28 atoms, 18 k-points): from 50 s (bands at 18 k-points) to 2.2 min (bands at 74 k-points) on 16 vCPUs (AMD EPYC), summing to 4.0 min.", "r²SCAN+SOC single point with band energies, 2 runs (28 atoms, 18 k-points, bands at 148 k-points): 5.5 to 5.7 min each on 16 vCPUs (Intel Xeon).", "BoltzTraP2, band interpolation and Boltzmann transport, 3 runs (28 atoms, 26 bands): from 13 s (204 irreducible k-points) to 19 s (378 irreducible k-points) on 4 vCPUs (AMD EPYC), summing to 45 s.", "Together these used 4.5 vCPU-hours."]}}